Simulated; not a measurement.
{"formula": "BaB2C2", "space_group": "I4/mcm", "property": "elastic stiffness", "method": {"name": "r²SCAN, from the stresses under strains of about 1% with the atoms relaxed, at 0 K", "program": "dft", "known_error": "In our tests of r²SCAN on semiconductors and insulators without moments, the bulk modulus was typically 6% from the measured one (167 crystals), and the shear modulus 4%, mostly too high (57). The strained cells have tetrahedra with Blöchl's correction."}, "notes": ["The constants are the independent ones, in Voigt's notation, with x along a and y in the plane of a and b.", "The first three moduli are a polycrystal's, as Hill's means of Reuss's and Voigt's bounds, and they give the sound speeds and the Debye temperature. The hydrostatic bulk modulus is a single crystal's, in the limit of zero pressure. The minimum conductivity is Cahill's estimate of what vibrations alone would carry in the same solid fully disordered, at high temperature, and isn't the crystal's.", "An elastically stable crystal can still have unstable vibrations."], "caution": "The crystal's structure or ground state is in some doubt; see the notes after the results.", "values": {"bulk_modulus_GPa": 127, "shear_modulus_GPa": 85.9, "young_modulus_GPa": 210, "poisson_ratio": 0.22, "elastically_stable": true, "elastic_constants_GPa": {"C11": 312, "C12": 174, "C13": 24.5, "C33": 178, "C44": 54.6, "C66": 181}, "density_g_per_cm3": 4.57, "hydrostatic_bulk_modulus_GPa": 115, "bulk_modulus_bounds_GPa": [115, 139], "shear_modulus_bounds_GPa": [75.3, 96.6], "universal_anisotropy_index": 1.6, "bulk_over_shear_modulus": 1.47, "young_moduli_along_x_y_z_GPa": [214, 214, 176], "linear_compressibilities_along_x_y_z_per_TPa": [1.8, 1.8, 5.12], "longitudinal_sound_speed_km_per_s": 7.27, "transverse_sound_speed_km_per_s": 4.34, "mean_sound_speed_km_per_s": 4.8, "debye_temperature_K": 603, "minimum_lattice_thermal_conductivity_W_per_m_K": 1.6}, "structure": {"cell": {"a": 5.424, "c": 9.043}, "sites": [["Ba", "4a", 0, 0, 0.25], ["B", "8h", 0.1403, 0.6403, 0], ["C", "8h", 0.3425, 0.8425, 0]], "relaxed_in": "r²SCAN", "starting_structure": "a calculated one from the Open Quantum Materials Database"}, "ground_state": {"method": "r²SCAN", "program": "dft", "energy_above_hull_meV_per_atom": 29, "magnetic_order": "none"}, "notes_on_the_results": {"notes": ["The remaining notes are on the crystal's structure and ground state.", "In r²SCAN, a gap as narrow as this crystal's is often half the real one, or less."]}, "run_times": {"this_property": ["r²SCAN relaxation in a fixed cell for the elastic constants, 4 runs (10 atoms, 13×13×13 k-mesh): from 13 s (4 steps) to 44 s (5 steps) on 16 vCPUs, summing to 87 s."]}}